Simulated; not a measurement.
{"series": "Responses to fields and strains: ZrO2 with 2n Y on cation sites and n Mo on cation sites, in a cell of 32 formula units, stress-free", "what_changes": "the number n", "about": "These values are gathered from the members' own records, and the series may have further members that aren't given here. A pair of members is compared in the methods that have both. The methods disagree on it if two put it in opposite orders, each by more than any stated margin, and it's otherwise too close to tell if one is within that margin. Signs are counted likewise. A percentage is null where the mean size is within the margin. Agreement between methods doesn't show that they're right.", "quantities": [{"quantity": "the polar phase's mean static permittivity", "methods_and_checks": ["DFT, for one domain at 0 K, from structures that the learned potential PET-MAD proposed. Each functional has its own relaxations. Against measurements, the static permittivity of stress-free cells in r²SCAN+rVV10 had errors of −31 to +145% (8 values) in HfO2 and its alloys and −11 to +27% (6 values) in ZrO2 and its alloys."], "members": [{"member": "n = 0 (Zr32O64)", "r²SCAN+rVV10": 25.0, "r²SCAN": 25.8, "PBEsol": 26.4, "LDA": 24.5, "HSE06": 24.8}, {"member": "n = 1 (Zr29Y2MoO64)", "r²SCAN+rVV10": 26.5, "r²SCAN": 28.0, "PBEsol": 27.8, "LDA": 25.6, "HSE06": 26.3}, {"member": "n = 2 (Zr26Y4Mo2O64)", "r²SCAN+rVV10": 26.6, "r²SCAN": 27.8, "PBEsol": 28.0, "LDA": 26.1, "HSE06": 27.0}], "agreement": {"margin": 0.3, "all methods": {"on_each_member's_sign": {"agree": 3, "disagree": 0}, "on_each_pair's_order": {"agree": 2, "disagree": 0, "too_close_to_tell": 1}}, "r²SCAN against r²SCAN+rVV10": {"on_each_member's_sign": {"agree": 3, "disagree": 0}, "on_each_pair's_order": {"agree": 2, "disagree": 0, "too_close_to_tell": 1}, "mean_difference": 1.17, "mean_absolute_difference_as_percent_of_the_mean_size": 4.5, "mean_absolute_difference_in_changes_between_members_as_percent_of_their_mean_size": 43.7}, "PBEsol against r²SCAN+rVV10": {"on_each_member's_sign": {"agree": 3, "disagree": 0}, "on_each_pair's_order": {"agree": 2, "disagree": 0, "too_close_to_tell": 1}, "mean_difference": 1.37, "mean_absolute_difference_as_percent_of_the_mean_size": 5.2, "mean_absolute_difference_in_changes_between_members_as_percent_of_their_mean_size": 6.2}, "LDA against r²SCAN+rVV10": {"on_each_member's_sign": {"agree": 3, "disagree": 0}, "on_each_pair's_order": {"agree": 2, "disagree": 0, "too_close_to_tell": 1}, "mean_difference": -0.633, "mean_absolute_difference_as_percent_of_the_mean_size": 2.4, "mean_absolute_difference_in_changes_between_members_as_percent_of_their_mean_size": 25.0}, "HSE06 against r²SCAN+rVV10": {"on_each_member's_sign": {"agree": 3, "disagree": 0}, "on_each_pair's_order": {"agree": 2, "disagree": 0, "too_close_to_tell": 1}, "mean_difference": 0.0, "mean_absolute_difference_as_percent_of_the_mean_size": 1.0, "mean_absolute_difference_in_changes_between_members_as_percent_of_their_mean_size": 37.5}}}, {"quantity": "the polar phase's e33, in C/m²", "methods_and_checks": ["DFT, for one domain at 0 K, from structures that the learned potential PET-MAD proposed. Each functional has its own relaxations. Signs are for an axis along the polarisation, as counted from the fluorite structure. This quantity wasn't checked against measurements in HfO2 or ZrO2."], "members": [{"member": "n = 0 (Zr32O64)", "r²SCAN+rVV10": -1.66, "r²SCAN": -1.48, "PBEsol": -1.56, "LDA": -1.78, "HSE06": -1.41}, {"member": "n = 1 (Zr29Y2MoO64)", "r²SCAN+rVV10": -1.88, "r²SCAN": -1.97, "PBEsol": -1.74, "LDA": -1.87, "HSE06": -1.59}, {"member": "n = 2 (Zr26Y4Mo2O64)", "r²SCAN+rVV10": -1.98, "r²SCAN": -1.93, "PBEsol": -1.82, "LDA": -2.01, "HSE06": -2.02}], "agreement": {"margin": 0.015, "all methods": {"on_each_member's_sign": {"agree": 3, "disagree": 0}, "on_each_pair's_order": {"agree": 2, "disagree": 1}}, "r²SCAN against r²SCAN+rVV10": {"on_each_member's_sign": {"agree": 3, "disagree": 0}, "on_each_pair's_order": {"agree": 2, "disagree": 1}, "mean_difference": 0.0467, "mean_absolute_difference_as_percent_of_the_mean_size": 5.8, "mean_absolute_difference_in_changes_between_members_as_percent_of_their_mean_size": 84.4}, "PBEsol against r²SCAN+rVV10": {"on_each_member's_sign": {"agree": 3, "disagree": 0}, "on_each_pair's_order": {"agree": 3, "disagree": 0}, "mean_difference": 0.133, "mean_absolute_difference_as_percent_of_the_mean_size": 7.2, "mean_absolute_difference_in_changes_between_members_as_percent_of_their_mean_size": 18.8}, "LDA against r²SCAN+rVV10": {"on_each_member's_sign": {"agree": 3, "disagree": 0}, "on_each_pair's_order": {"agree": 3, "disagree": 0}, "mean_difference": -0.0467, "mean_absolute_difference_as_percent_of_the_mean_size": 2.9, "mean_absolute_difference_in_changes_between_members_as_percent_of_their_mean_size": 40.6}, "HSE06 against r²SCAN+rVV10": {"on_each_member's_sign": {"agree": 3, "disagree": 0}, "on_each_pair's_order": {"agree": 3, "disagree": 0}, "mean_difference": 0.167, "mean_absolute_difference_as_percent_of_the_mean_size": 10.5, "mean_absolute_difference_in_changes_between_members_as_percent_of_their_mean_size": 103.1}}}, {"quantity": "the polar phase's d33 with its plane clamped, in pm/V", "methods_and_checks": ["DFT, for one domain at 0 K, from structures that the learned potential PET-MAD proposed. Each functional has its own relaxations. Signs are for an axis along the polarisation, as counted from the fluorite structure. This quantity wasn't checked against measurements in HfO2 or ZrO2."], "members": [{"member": "n = 0 (Zr32O64)", "r²SCAN+rVV10": -4.43, "r²SCAN": -3.9, "PBEsol": -4.29, "LDA": -4.76, "HSE06": -3.56}, {"member": "n = 1 (Zr29Y2MoO64)", "r²SCAN+rVV10": -5.27, "r²SCAN": -5.62, "PBEsol": -5.0, "LDA": -5.22, "HSE06": -4.33}, {"member": "n = 2 (Zr26Y4Mo2O64)", "note": "Its own record lists a doubt. The polar phase's softest strain has a modulus of 68 GPa in r²SCAN+rVV10, 57 GPa in r²SCAN, 64 GPa in PBEsol, 75 GPa in LDA and 36 GPa in HSE06, so the constants d that involve it are uncertain.", "r²SCAN+rVV10": -5.86, "r²SCAN": -5.8, "PBEsol": -5.53, "LDA": -5.91, "HSE06": -6.53}], "agreement": {"margin": 0.05, "all methods": {"on_each_member's_sign": {"agree": 3, "disagree": 0}, "on_each_pair's_order": {"agree": 3, "disagree": 0}}, "r²SCAN against r²SCAN+rVV10": {"on_each_member's_sign": {"agree": 3, "disagree": 0}, "on_each_pair's_order": {"agree": 3, "disagree": 0}, "mean_difference": 0.08, "mean_absolute_difference_as_percent_of_the_mean_size": 6.0, "mean_absolute_difference_in_changes_between_members_as_percent_of_their_mean_size": 61.5}, "PBEsol against r²SCAN+rVV10": {"on_each_member's_sign": {"agree": 3, "disagree": 0}, "on_each_pair's_order": {"agree": 3, "disagree": 0}, "mean_difference": 0.247, "mean_absolute_difference_as_percent_of_the_mean_size": 4.8, "mean_absolute_difference_in_changes_between_members_as_percent_of_their_mean_size": 13.3}, "LDA against r²SCAN+rVV10": {"on_each_member's_sign": {"agree": 3, "disagree": 0}, "on_each_pair's_order": {"agree": 3, "disagree": 0}, "mean_difference": -0.11, "mean_absolute_difference_as_percent_of_the_mean_size": 2.8, "mean_absolute_difference_in_changes_between_members_as_percent_of_their_mean_size": 26.6}, "HSE06 against r²SCAN+rVV10": {"on_each_member's_sign": {"agree": 3, "disagree": 0}, "on_each_pair's_order": {"agree": 3, "disagree": 0}, "mean_difference": 0.38, "mean_absolute_difference_as_percent_of_the_mean_size": 15.9, "mean_absolute_difference_in_changes_between_members_as_percent_of_their_mean_size": 112.6}}}, {"quantity": "the tetragonal phase's mean static permittivity", "methods_and_checks": ["DFT, for one domain at 0 K, from structures that the learned potential PET-MAD proposed. Each functional has its own relaxations. Against measurements, the static permittivity of stress-free cells in r²SCAN+rVV10 had errors of −31 to +145% (8 values) in HfO2 and its alloys and −11 to +27% (6 values) in ZrO2 and its alloys."], "members": [{"member": "n = 0 (Zr32O64)", "r²SCAN+rVV10": 48.7, "r²SCAN": 56.8, "PBEsol": 51.5, "LDA": 40.2, "HSE06": 52.3}, {"member": "n = 1 (Zr29Y2MoO64)", "r²SCAN+rVV10": 38.1, "r²SCAN": 42.1, "PBEsol": 39.6, "LDA": 35.5, "HSE06": 39.5}, {"member": "n = 2 (Zr26Y4Mo2O64)", "note": "In r²SCAN+rVV10, r²SCAN, PBEsol and HSE06 the tetragonal cell has distorted with the cell's own period, and only 65 to 73% of the Hf and Zr that could have eight bonds keep them. That can halve its permittivity.", "r²SCAN+rVV10": 34.3, "r²SCAN": 37.1, "PBEsol": 36.8, "LDA": 32.5, "HSE06": 35.3}], "agreement": {"margin": 0.4, "all methods": {"on_each_member's_sign": {"agree": 3, "disagree": 0}, "on_each_pair's_order": {"agree": 3, "disagree": 0}}, "r²SCAN against r²SCAN+rVV10": {"on_each_member's_sign": {"agree": 3, "disagree": 0}, "on_each_pair's_order": {"agree": 3, "disagree": 0}, "mean_difference": 4.97, "mean_absolute_difference_as_percent_of_the_mean_size": 12.3, "mean_absolute_difference_in_changes_between_members_as_percent_of_their_mean_size": 36.8}, "PBEsol against r²SCAN+rVV10": {"on_each_member's_sign": {"agree": 3, "disagree": 0}, "on_each_pair's_order": {"agree": 3, "disagree": 0}, "mean_difference": 2.27, "mean_absolute_difference_as_percent_of_the_mean_size": 5.6, "mean_absolute_difference_in_changes_between_members_as_percent_of_their_mean_size": 9.0}, "LDA against r²SCAN+rVV10": {"on_each_member's_sign": {"agree": 3, "disagree": 0}, "on_each_pair's_order": {"agree": 3, "disagree": 0}, "mean_difference": -4.3, "mean_absolute_difference_as_percent_of_the_mean_size": 10.7, "mean_absolute_difference_in_changes_between_members_as_percent_of_their_mean_size": 46.5}, "HSE06 against r²SCAN+rVV10": {"on_each_member's_sign": {"agree": 3, "disagree": 0}, "on_each_pair's_order": {"agree": 3, "disagree": 0}, "mean_difference": 2.0, "mean_absolute_difference_as_percent_of_the_mean_size": 5.0, "mean_absolute_difference_in_changes_between_members_as_percent_of_their_mean_size": 18.1}}}, {"quantity": "the monoclinic phase's mean static permittivity", "methods_and_checks": ["DFT, for one domain at 0 K, from structures that the learned potential PET-MAD proposed. Each functional has its own relaxations. Against measurements, the static permittivity of stress-free cells in r²SCAN+rVV10 had errors of −31 to +145% (8 values) in HfO2 and its alloys and −11 to +27% (6 values) in ZrO2 and its alloys."], "members": [{"member": "n = 0 (Zr32O64)", "r²SCAN+rVV10": 19.8, "r²SCAN": 20.1, "PBEsol": 20.6, "LDA": 19.5, "HSE06": 19.2}, {"member": "n = 1 (Zr29Y2MoO64)", "r²SCAN+rVV10": 20.5, "r²SCAN": 20.9, "PBEsol": 21.4, "LDA": 20.2, "HSE06": 20.2}, {"member": "n = 2 (Zr26Y4Mo2O64)", "r²SCAN+rVV10": 21.1, "r²SCAN": 21.7, "PBEsol": 22.2, "LDA": 20.8, "HSE06": 21.3}], "agreement": {"margin": 0.2, "all methods": {"on_each_member's_sign": {"agree": 3, "disagree": 0}, "on_each_pair's_order": {"agree": 3, "disagree": 0}}, "r²SCAN against r²SCAN+rVV10": {"on_each_member's_sign": {"agree": 3, "disagree": 0}, "on_each_pair's_order": {"agree": 3, "disagree": 0}, "mean_difference": 0.433, "mean_absolute_difference_as_percent_of_the_mean_size": 2.1, "mean_absolute_difference_in_changes_between_members_as_percent_of_their_mean_size": 23.1}, "PBEsol against r²SCAN+rVV10": {"on_each_member's_sign": {"agree": 3, "disagree": 0}, "on_each_pair's_order": {"agree": 3, "disagree": 0}, "mean_difference": 0.933, "mean_absolute_difference_as_percent_of_the_mean_size": 4.6, "mean_absolute_difference_in_changes_between_members_as_percent_of_their_mean_size": 23.1}, "LDA against r²SCAN+rVV10": {"on_each_member's_sign": {"agree": 3, "disagree": 0}, "on_each_pair's_order": {"agree": 3, "disagree": 0}, "mean_difference": -0.3, "mean_absolute_difference_as_percent_of_the_mean_size": 1.5, "mean_absolute_difference_in_changes_between_members_as_percent_of_their_mean_size": 0.0}, "HSE06 against r²SCAN+rVV10": {"on_each_member's_sign": {"agree": 3, "disagree": 0}, "on_each_pair's_order": {"agree": 3, "disagree": 0}, "mean_difference": -0.233, "mean_absolute_difference_as_percent_of_the_mean_size": 1.8, "mean_absolute_difference_in_changes_between_members_as_percent_of_their_mean_size": 61.5}}}]}